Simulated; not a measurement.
{"formula": "HfCuAs2", "space_group": "P4/nmm", "property": "electric field gradients and quadrupole couplings", "method": {"name": "r²SCAN", "program": "dft", "known_error": "In our tests on 74 crystals, 83 quadrupole couplings of various elements lay typically 10% from the measured ones, and within 25% four times in five, though small ones can be far off."}, "notes": ["The gradients are for atoms at rest. Vzz is the tensor's principal value of largest size. A coupling is the size of eQVzz/h, for the isotope's tabulated quadrupole moment Q (Stone, IAEA, INDC(NDS)-0833, 2021). A site's number counts its element's sites in the structure's order.", "Spin–orbit coupling is left out, which can move the gradients at and beside Hf. In our tests it moved some heavy elements' by next to nothing, and Bi's in Bi₂Se₃ by over half."], "caution": "Some of these results are doubtful; see the notes after them.", "values": {"sites": {"Hf": {"Vzz_1e21_V_per_m2": -1.55, "asymmetry": 0.0, "isotope": "177Hf", "quadrupole_coupling_size_MHz": 126, "highest_NQR_line_MHz": 27.1}, "Cu": {"Vzz_1e21_V_per_m2": 0.56, "asymmetry": 0.0, "Vzz_axis": "along c", "isotope": "63Cu", "quadrupole_coupling_size_MHz": 2.99, "highest_NQR_line_MHz": 1.5}, "As1": {"Vzz_1e21_V_per_m2": -16.6, "asymmetry": 0.0, "isotope": "75As", "quadrupole_coupling_size_MHz": 125, "highest_NQR_line_MHz": 62.4}, "As2": {"Vzz_1e21_V_per_m2": 4.9, "asymmetry": 0.0, "isotope": "75As", "quadrupole_coupling_size_MHz": 36.8, "highest_NQR_line_MHz": 18.4}}}, "structure": {"origin_choice": 2, "cell": {"a": 3.765, "c": 9.415}, "sites": [["Hf", "2c", 0.25, 0.25, 0.2811], ["Cu", "2a", 0.75, 0.25, 0], ["As", "2b", 0.75, 0.25, 0.5], ["As", "2c", 0.25, 0.25, 0.8222]], "relaxed_in": "r²SCAN", "starting_structure": "a calculated one from the Alexandria database"}, "ground_state": {"method": "r²SCAN", "program": "dft", "energy_above_hull_meV_per_atom": 79, "magnetic_order": "none"}, "notes_on_the_results": {"notes": ["By Löwdin's projections, Cu's d orbitals hold 9.76 electrons, and dxy + dx²−y² − (dxz + dyz)/2 − dz² is +0.02, with z along the axis of Vzz. These counts move charge from anions to cations, so they compare only between sites with like neighbours, and to about 0.03 electron. A positive imbalance makes Vzz more positive, but uneven p orbitals, which aren't counted, often outweigh it.", "At Hf, As1 and As2, a coarser mesh of k-points may change the gradient by up to a quarter, or by 0.04 × 10²¹ V/m² where it is small."]}, "run_times": {"this_property": ["r²SCAN single point with electric field gradients (8 atoms, 2,904 k-points): 23 s on 16 vCPUs (AMD EPYC).", "r²SCAN single point with electric field gradients (8 atoms, 1,440 k-points): 52 s on 4 vCPUs (Intel Xeon).", "r²SCAN single point (8 atoms, 726 k-points): 32 s on 4 vCPUs (AMD EPYC).", "Together these used 12 vCPU-minutes."]}}